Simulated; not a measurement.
{"reaction": "GeMe3(OMe) → GeMe2(OMe) + Me", "what": "Loss of Me from methoxytrimethylgermane as a radical, in the gas", "ligands": {"Me": "methyl", "OMe": "methoxo"}, "about": "Each species is calculated as one uncharged molecule in vacuum, in its lowest form found, whatever its form in a real solid, liquid or vapour. Molecules are chosen to fill series, and some have never been made.", "series": ["Loss of Me from MMe3(OMe) as a radical, in the gas", "Loss of X from Ge(OMe)X3 as a radical, in the gas", "Loss of Me from GeMe3Z as a radical, in the gas", "Loss of Me from GeMeₙ(OMe)₄₋ₙ as a radical, in the gas"], "method": {"program": "The DFT code, in Gaussian basis sets, with all electrons and scalar relativity (X2C).", "structures": "Shapes, conformers and spins were searched with the learned potential OrbMol-v2. The lowest few of each spin were then relaxed in PBE0-D3(BJ), which also gave the harmonic vibrations. That used x2c-TZVPPall on C and H, and the energies' basis on other atoms.", "energies": "Single points on those structures, each with a search for lower electronic states, in x2c-TZVPPall (quadruple zeta from K on) with added diffuse functions, and with no counterpoise correction. Open shells are unrestricted, and so is a singlet where that lowers it. Each species has the spin that is lowest in ωB97M-V, which is the main method. ωB97M(2) is a double hybrid.", "CCSD(T)": "On restricted Hartree–Fock orbitals, in x2c-TZVPPall, plus MP2's change on going to x2c-QZVPPall with added diffuse functions. Hf to Hg instead have cc-pwCVTZ-PP and cc-pwCVQZ-PP, with core potentials. The valence is correlated, with any shells just under it, and the rest is frozen. It isn't extrapolated to a complete basis.", "thermal_terms": "An ideal gas at 1 bar, of rigid rotors with PBE0-D3(BJ)'s unscaled harmonic vibrations. The entropy of modes under about 100 cm⁻¹ is damped by Grimme's formula. Only one conformer counts, so entropies and free energies of floppy molecules are rough. All the methods share these terms, and the spin–orbit shift.", "charges_and_bond_orders": "Intrinsic charges and spin populations come from the DFT code's own form of intrinsic atomic orbitals, and bond orders are Wiberg–Mayer indices in similar orbitals.", "spin_orbit_coupling": "Only degenerate radicals' first-order lowering is counted, from their PBE0 orbitals, or for a free atom from the DFT code's built-in PBE atom."}, "check_against_measurements": "On 36 measured main-group bond enthalpies (nearly all to H, halogens or alkyls, and none of them to Ga or In), ωB97M-V is off by a mean of 10 kJ/mol (3.1%), and passes the marks that were set beforehand. Its changes between like molecules are 18% off, and 40 of the 40 clear ones have the right sign. The other methods' mean errors are PBE0-D3(BJ) 4.7% on 39, r²SCAN-D4 5.4% on 39, ωB97M(2) 3.3%, CCSD(T) 3.3% on 38. Cases that the two ωB97M functionals were probably fitted to don't count for those.", "check_of_the_search": "Of 139 random reactions that were searched again, with 2.5 times the effort and other random starts, 0 of 263 species and 2 of 32 saddles came out over 4 kJ/mol lower. The largest fall in a barrier was 41 kJ/mol (13%). The reaction enthalpies moved by a mean of 0.1 kJ/mol (0.04%). That leaves out 1 whose repeat hadn't ended.", "products_less_reactants": {"enthalpy_at_298_K_kJ_per_mol": {"ωB97M-V": 334.2, "PBE0-D3(BJ)": 325.2, "r²SCAN-D4": 306.6, "ωB97M(2)": 340.9, "CCSD(T)": 338.4}, "agreement": "The 5 values agree on its sign. They span 34 kJ/mol, or 10% of ωB97M-V's.", "its_parts_kJ_per_mol": {"ωB97M-V electronic energy": 349.3, "spin–orbit shift": 0.0, "PBE0-D3(BJ) zero-point energy": -20.2, "heating to 298 K": 5.0}, "PBE0-D3(BJ)_entropy_at_298_K_J_per_mol_K": 168, "ωB97M-V_Gibbs_energy_at_1_bar_kJ_per_mol": {"298 K": 284, "500 K": 250, "700 K": 216}, "D3(BJ)_dispersion's_part_of_PBE0's_value_kJ_per_mol": 8.1}, "the_broken_bond_in_PBE0-D3(BJ)": {"ligand": "Me", "distances_Å": {"Ge–C": 1.947}, "bond_order": 0.88, "relaxed_force_constant_N_per_m": 257, "ligand's_intrinsic_charge_e": -0.26, "ligand's_Bader_charge_e": -0.39, "electronic_energy_to_part_the_unrelaxed_fragments_kJ_per_mol": 374, "their_relaxation_afterwards_kJ_per_mol": {"the rest": -1, "the ligand": -33}}, "ceilings_on_the_rate": {"method": "A rough ceiling, as no path was searched: the equilibrium constant, times the rate at which the two products would rejoin if every collision of hard spheres 5 Å across did so, and at most kT/h. A barrier to rejoining, a change of spin or the need to line up makes the real rate lower, perhaps by powers of ten. It's the forward rate alone, in the high-pressure limit, so a small molecule at a reactor's pressure can be far slower, and a surface far faster. The rates aren't checked against measurements, and an error of 10 kJ/mol changes one 8-fold at 300 °C. The methods share their entropies, whose error can be tenfold too, and isn't in the spread.", "200 °C": {"log10_of_the_rate_per_s": {"ωB97M-V": -18.1, "PBE0-D3(BJ)": -17.1, "r²SCAN-D4": -15.0, "ωB97M(2)": -18.8, "CCSD(T)": -18.5}, "spread_across_methods_in_powers_of_ten": 3.8, "in_ωB97M-V": {"set_by": "the products' parting", "ΔH_kJ_per_mol": 334, "log10_of_the_prefactor_of_exp(−ΔH/RT)_per_s": 18.8}}, "300 °C": {"log10_of_the_rate_per_s": {"ωB97M-V": -11.7, "PBE0-D3(BJ)": -10.8, "r²SCAN-D4": -9.2, "ωB97M(2)": -12.3, "CCSD(T)": -12.1}, "spread_across_methods_in_powers_of_ten": 3.1, "in_ωB97M-V": {"set_by": "the products' parting", "ΔH_kJ_per_mol": 334, "log10_of_the_prefactor_of_exp(−ΔH/RT)_per_s": 18.8}}, "400 °C": {"log10_of_the_rate_per_s": {"ωB97M-V": -7.2, "PBE0-D3(BJ)": -6.5, "r²SCAN-D4": -5.0, "ωB97M(2)": -7.7, "CCSD(T)": -7.5}, "spread_across_methods_in_powers_of_ten": 2.7, "in_ωB97M-V": {"set_by": "the products' parting", "ΔH_kJ_per_mol": 333, "log10_of_the_prefactor_of_exp(−ΔH/RT)_per_s": 18.7}}}, "species": [{"species": "GeMe3(OMe)", "name": "methoxytrimethylgermane", "formula": "C4H12GeO", "spin": "singlet", "starts_relaxed": {"by the learned potential": 24, "by DFT, until clearly higher": 1}, "in_PBE0-D3(BJ)": {"bonds_to_the_centre": [{"ligand": "Me", "count": 1, "distances_Å": {"Ge–C": 1.935}, "bond_order": 0.91, "relaxed_force_constant_N_per_m": 272, "ligand's_intrinsic_charge_e": -0.24}, {"ligand": "Me", "count": 2, "distances_Å": {"Ge–C": 1.947}, "bond_order": 0.88, "relaxed_force_constant_N_per_m": 257, "ligand's_intrinsic_charge_e": -0.26}, {"ligand": "OMe", "count": 1, "distances_Å": {"Ge–O": 1.792}, "bond_order": 0.75, "relaxed_force_constant_N_per_m": 349, "ligand's_intrinsic_charge_e": -0.46}], "angles_degrees": {"C–Ge–C": [111, 113], "C–Ge–O": [103, 108]}, "centre's_charge_e": {"intrinsic": 1.22, "Bader": 1.82}, "dipole_moment_D": 1.57, "highest_filled_level_eV": -7.22, "orbital_gap_eV": 6.93, "zero_point_energy_kJ_per_mol": 397.9, "entropy_at_298_K_J_per_mol_K": 423, "strongest_harmonic_infrared_bands_[cm⁻¹,km/mol]": [[615, 104], [837, 149], [1130, 176], [2981, 76], [3029, 51]], "atoms_Å": "Ge 0.000 0.000 0.000; C 0.588 -0.250 1.826; H 0.008 -1.036 2.311; H 1.642 -0.530 1.842; H 0.465 0.675 2.388; C 0.283 -1.579 -1.102; H -0.303 -2.415 -0.717; H 1.337 -1.858 -1.093; H -0.022 -1.394 -2.132; C -1.842 0.617 -0.120; H -2.515 -0.126 0.309; H -2.129 0.779 -1.159; H -1.962 1.553 0.427; C 0.895 1.775 -1.906; O 1.073 1.306 -0.598; H 1.027 0.985 -2.657; H 1.643 2.547 -2.101; H -0.095 2.224 -2.058"}}, {"species": "GeMe2(OMe)", "name": "methoxodimethylgermanium", "formula": "C3H9GeO", "spin": "doublet", "⟨S²⟩_in_ωB97M-V": 0.752, "starts_relaxed": {"by the learned potential": 24, "by DFT, until clearly higher": 1}, "in_PBE0-D3(BJ)": {"bonds_to_the_centre": [{"ligand": "Me", "count": 1, "distances_Å": {"Ge–C": 1.967}, "bond_order": 0.92, "relaxed_force_constant_N_per_m": 225, "ligand's_intrinsic_charge_e": -0.23}, {"ligand": "Me", "count": 1, "distances_Å": {"Ge–C": 1.954}, "bond_order": 0.94, "relaxed_force_constant_N_per_m": 240, "ligand's_intrinsic_charge_e": -0.22}, {"ligand": "OMe", "count": 1, "distances_Å": {"Ge–O": 1.792}, "bond_order": 0.84, "relaxed_force_constant_N_per_m": 344, "ligand's_intrinsic_charge_e": -0.42}], "angles_degrees": {"C–Ge–C": [112], "C–Ge–O": [102, 108]}, "centre's_charge_e": {"intrinsic": 0.88, "Bader": 1.33}, "centre's_intrinsic_spin_population": 0.73, "dipole_moment_D": 1.32, "highest_filled_level_eV": -5.45, "orbital_gap_eV": 3.2, "zero_point_energy_kJ_per_mol": 299.6, "entropy_at_298_K_J_per_mol_K": 396, "strongest_harmonic_infrared_bands_[cm⁻¹,km/mol]": [[608, 75], [836, 40], [1122, 194], [2995, 84], [3050, 59]], "atoms_Å": "Ge 0.000 0.000 0.000; C -0.601 0.588 1.778; H 0.169 1.229 2.214; H -1.527 1.154 1.677; H -0.778 -0.263 2.435; C 0.348 1.502 -1.199; H -0.577 2.033 -1.420; H 1.051 2.181 -0.712; H 0.786 1.140 -2.128; C 1.866 -1.692 1.173; O 1.627 -0.730 0.179; H 2.911 -2.002 1.102; H 1.240 -2.583 1.046; H 1.698 -1.296 2.182"}}, {"species": "Me", "name": "methyl radical", "formula": "CH3", "smiles": "[CH3]", "spin": "doublet", "⟨S²⟩_in_ωB97M-V": 0.753}], "run_times": ["search over shapes, conformers and spins, with the learned potential OrbMol-v2, 3 runs (4 to 18 atoms): 14 to 72 s each on 4 vCPUs (AMD EPYC).", "PBE0-D3(BJ) relaxations and vibrations, in the DFT code (18 atoms): 110 s on 8 vCPUs (AMD EPYC).", "single points in four functionals, with PBE0's charges and bond orders, in the DFT code (18 atoms): 77 s on 8 vCPUs (AMD EPYC).", "PBE0-D3(BJ) relaxations and vibrations, in the DFT code, 2 runs (4 to 14 atoms): 14 to 204 s each on 4 vCPUs (AMD EPYC, Intel Xeon).", "single points in four functionals, with PBE0's charges and bond orders, in the DFT code, 2 runs (4 to 14 atoms): 15 to 77 s each on 4 vCPUs (AMD EPYC).", "CCSD(T) in a triple-zeta basis, and MP2 in a quadruple-zeta one, in the DFT code, 2 runs (14 to 18 atoms): 230 to 392 s each on 16 vCPUs (AMD EPYC).", "CCSD(T) in a triple-zeta basis, and MP2 in a quadruple-zeta one, in the DFT code (4 atoms): 4 s on 4 vCPUs (AMD EPYC).", "PBE0-D3(BJ) single points of the two unrelaxed fragments, in the DFT code (14 atoms): 9 s on 4 vCPUs (AMD EPYC)."]}